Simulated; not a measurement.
{"formula": "Cs2AuI6Br", "space_group": "I4/mmm", "property": "orbital make-up of the electronic states", "method": {"name": "r²SCAN+rVV10, with Löwdin's projections of the states", "program": "our DFT code", "known_error": "In our tests on 61 crystals, our DFT code and VASP agreed within 0.05 eV on a centre and 1 point on a share nine times in ten, but another choice of orbitals often changes a share by 10 to 60% of itself, and typically moves a centre by 0.1 eV, or by 0.3 for an early metal's d and 0.7 for a metal's p."}, "notes": ["Our DFT code projects the states on free atoms' orbitals, made orthogonal by Löwdin's method, and our own script averages over energy, so counts and shares are approximate.", "A shell's centre is the mean energy of the middle 80% of its filled states, over all its element's atoms, and its marks are the means around their 10% and 90% points. Its count includes its share of the bonds, so a formally empty shell has one too.", "Energies are from the valence-band top, and states are counted down to −12 eV, or −17 for Cs 5p, I 5p and Br 4p. A shell may have gaps between its marks, so its centre is a mean and needn't be a level. Weight in a distant band can pull a mark far out, and the centre too.", "The shares of the highest filled and the lowest empty state are means over any states that are degenerate with them. Those within 0.3 eV can differ, since a flatter band nearby can outweigh that state.", "The rest of the states lies in shells that aren't named, such as most elements' outer s, or in no orbital, as between the atoms. Most metals' empty p shells aren't projected on, so their neighbours' counts and shares take in part of that weight.", "The empty d shell of Cs isn't projected on, so the other atoms' shares take in part of that weight.", "These states are calculated without spin–orbit coupling, which would split Au 5d, Br 4p, Cs 5p and I 5p.", "The remaining notes are on the crystal's structure and ground state.", "With spin–orbit coupling a gap in r²SCAN+rVV10 is usually too narrow, so it needn't be nearer the real one than the gap without."], "caution": "The crystal's structure or ground state is in some doubt; see the notes after the results.", "values": {"filled_shells": {"Cs 5p": {"electrons_per_atom": 6.0, "centre_eV": -7.56, "lower_mark_eV": -7.6, "upper_mark_eV": -7.5}, "Au 5d": {"electrons_per_atom": 9.5, "centre_eV": -4.13, "lower_mark_eV": -5.1, "upper_mark_eV": -2.1}, "I 5p": {"electrons_per_atom": 5.3, "centre_eV": -1.34, "lower_mark_eV": -4.0, "upper_mark_eV": -0.3}, "Br 4p": {"electrons_per_atom": 5.1, "centre_eV": -2.86, "lower_mark_eV": -5.1, "upper_mark_eV": -0.5}}, "shares_within_0.3_eV_of_the_valence_band_top_percent": {"I 5p": 87, "Br 4p": 8, "Au 5d": 3, "the rest": 2}, "shares_within_0.3_eV_of_the_conduction_band_bottom_percent": {"I 5p": 72, "Au 5d": 20, "Br 4p": 4, "the rest": 4}, "shares_of_the_highest_filled_state_percent": {"I 5p": 100}, "shares_of_the_lowest_empty_state_percent": {"I 5p": 73, "Au 5d": 22, "the rest": 5}}, "structure": {"cell": {"a": 8.476, "c": 12.018}, "sites": [["Cs", "4d", 0, 0.5, 0.25], ["Au", "2a", 0, 0, 0], ["I", "4e", 0, 0, 0.2695], ["I", "8h", 0.2221, 0.2221, 0], ["Br", "2b", 0, 0, 0.5]], "relaxed_in": "r²SCAN+rVV10", "starting_structure": "a calculated one from the Alexandria database"}, "ground_state": {"method": "r²SCAN+rVV10", "program": "our DFT code", "energy_above_hull_meV_per_atom": 46, "magnetic_order": "none"}, "notes_on_the_results": {"notes": ["The highest energy at which Cs 5p holds most of the states is −7.51 eV, and the next band begins 2.25 eV above that.", "The remaining notes are on the crystal's structure and ground state.", "In our tests on compounds of Rh, Ir, Pd, Pt or Au with oxygen or a halogen, so narrow a gap in r²SCAN+rVV10 was typically 45 to 65% narrower than HSE06's, which may itself be too wide."]}, "run_times": {"this_property": ["Our DFT code, r²SCAN+rVV10 single point with density of states (10 atoms, 4×4×4 k-mesh, 9×9×9 k-mesh for the density of states): 30 s on 16 vCPUs (Intel Xeon)."]}}